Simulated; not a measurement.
{"formula": "BaCu2Sb2", "space_group": "I4/mmm", "property": "surface energy and work function", "of": {"face": "(1 0 1)", "termination": "half a plane of Ba, with Cu at 0.39 Å, Sb at 0.58 Å and Cu at 0.96 Å beneath it as cut"}, "method": {"name": "r²SCAN on a slab", "program": "dft", "known_error": "In our r²SCAN tests, work functions were 0.2 eV too low on average and up to 0.7 (37 faces of 16 crystals), and five elements' mean surface energies within 21% of measurement; compounds' are untested."}, "notes": ["The surface stress is rough: in our test on one face of a metal, it went from 0.8 to 1.9 N/m with the mesh and the thickness.", "The cut leaves half of one plane on each side, and a face that ends in a whole plane can have very different values.", "The cut breaks 13.0 Ba–Cu (3.52 to 3.61 Å), 13.0 Ba–Sb (3.54 to 3.63 Å) and 7.8 Cu–Sb (2.66 to 2.72 Å) bonds per nm², besides 5.2 Cu–Cu (3.30 Å) contacts, for the two new faces together.", "The slab is bare and stoichiometric. A learned potential (PET-OMat) chose its cut and starting positions, from which r²SCAN relaxed it, with its middle held. A reconstruction may have been missed, and no other thickness was tried.", "The values leave out spin–orbit coupling."], "caution": "The crystal's structure or ground state is in some doubt; see the notes after the results.", "values": {"surface_energy_J_per_m2": 0.63, "work_function_eV": 3.45, "tensile_surface_stress_averaged_over_directions_N_per_m": 1.5, "outer_atoms_move_out_from_slab_middle_A": {"Ba": -0.16}}, "structure": {"cell": {"a": 4.67, "c": 32.666}, "sites": [["Ba", "2a", 0, 0, 0], ["Ba", "4e", 0, 0, 0.3349], ["Cu", "4e", 0, 0, 0.2074], ["Cu", "8g", 0, 0.5, 0.0843], ["Sb", "4d", 0, 0.5, 0.25], ["Sb", "4e", 0, 0, 0.1259], ["Sb", "4e", 0, 0, 0.4549]], "relaxed_in": "r²SCAN", "starting_structure": "a calculated one from the Materials Cloud three-dimensional crystals database, as copied in the data set Massive Atomic Diversity", "slab": {"atoms": 90, "thickness_A": 13.9, "surface_cell": {"a": 9.34, "b": 16.66, "gamma": 98.1}}}, "ground_state": {"method": "r²SCAN", "program": "dft", "energy_above_hull_meV_per_atom": 9, "magnetic_order": "none"}, "notes_on_the_results": {"notes": ["Another cut of this face gives 0.64 J/m².", "The remaining notes are on the crystal's structure and ground state.", "The crystal lies 9 meV per atom above another structure of this formula, one built by analogy with a form of BaNi₂As₂, in space group C2/m.", "Another structure of this formula, one from the Materials Project in space group P4/nmm, lies 6 meV per atom below the crystal."]}, "run_times": {"this_property": ["The learned potential PET-OMat, first guess at the structure, which DFT may not use (15 atoms): 11 s on 4 vCPUs (Intel Xeon).", "The learned potential PET-OMat, screening and relaxations of candidate slabs, 3 runs (at most 112 atoms): from 84 s (1 face) to 4.6 min (13 faces) on 16 vCPUs, summing to 7.6 min.", "r²SCAN relaxation in a fixed cell, 4 runs (cell with vacuum): from 87 s (30 atoms, 36 k-points, 5 steps) to 12 min (90 atoms, 12 k-points, 8 steps) on 16 vCPUs (Intel Xeon), summing to 20 min.", "r²SCAN single point, 8 runs: from 64 s (30 atoms, 81 k-points, cell with vacuum) to 6.2 min (90 atoms, 24 k-points, cell with vacuum) on 16 vCPUs (Intel Xeon), summing to 26 min.", "Together these used 14 vCPU-hours.", "These runs were for 4 cuts of its faces together."]}}